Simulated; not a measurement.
{"formula": "Cs2MnNb6Cl18", "space_group": "R-3", "property": "magnetic ordering temperature, exchange couplings and magnons", "method": {"name": "r²SCAN+U (U = 1.7 eV on Mn) fit to collinear orders' energies, with a classical Monte Carlo", "program": "The DFT code and UppASD 6.0.2", "known_error": "On oxides and fluorides with a U it was mostly too low, and came within a quarter of the measured ordering temperature for 7 of 9 in our first test but only 1 of 11 in a second, where it gave 0.1 to 2 times the measured one, and it was far too high for a ferromagnetic iodide."}, "notes": ["These values belong to the calculated collinear order, which may well not be the real one, and another order would have others.", "The couplings are from the energies of collinear orders, with the relaxed crystal held. 6 runs were made, in cells of up to 54 atoms. The k-meshes have 8 to 16 points.", "The Curie–Weiss temperature is much rougher than an ordering temperature, and can have the wrong sign where couplings compete.", "With the same couplings, quantum spins S would have mean-field and Curie–Weiss temperatures (S + 1)/S times as large as these classical ones.", "With a U the couplings and magnons may still be too strong. Classical spins order too low, which can hide that in the temperature.", "The remaining notes are on the crystal's structure and ground state.", "In our tests on five chlorides and bromides, the gap in r²SCAN with a U was up to 1.5 eV too narrow.", "r²SCAN+U can choose the wrong magnetic order, or give one to a crystal that really has none."], "caution": "Some of these results are doubtful; see the notes after them.", "values": {"curie_temperature_K": null}, "structure": {"cell": {"a": 9.408, "c": 25.677}, "sites": [["Cs", "6c", 0, 0, 0.2753], ["Mn", "3a", 0, 0, 0], ["Nb", "18f", 0.0466, 0.1986, 0.5465], ["Cl", "18f", 0.0138, 0.2326, 0.9411], ["Cl", "18f", 0.0458, 0.2552, 0.1664], ["Cl", "18f", 0.0541, 0.2341, 0.3906]], "relaxed_in": "r²SCAN+U (U = 1.7 eV on Mn)", "starting_structure": "a guess, made by putting other elements into another crystal's structure, and relaxing or resizing it with learned potentials"}, "ground_state": {"method": "r²SCAN+U", "program": "dft", "energy_above_hull_meV_per_atom": 0, "magnetic_order": "ferromagnetic", "kind_of_order_is_decided_in_this_method": false}, "notes_on_the_results": {"notes": ["The fit is too poor for any of the figures below to be given as a value. Such a misfit comes from couplings of more than two spins, from orbitals that are filled differently in different orders, or from longer couplings than could be fitted.", "They are fitted to E = −Σ J e·e over pairs of unit vectors, so a positive J favours parallel spins. There are 2 couplings, out to 10.1 Å, which take in those of longer bonds. Of the couplings, 1 is too small to tell from none, and taken as none. The fit misses the energies by 0.02 meV per spin, where those energies span 0.13 meV per spin. The spins are Mn 5.0 μB, by the orders' net moments.", "The chief couplings in meV, each with the first atom's number of such neighbours: Mn–Mn −0.02 (6 at 10.14 Å).", "All of one atom's couplings add up to: Mn −0.11 meV.", "Cooled in UppASD, the model ends in another collinear order, 0.11 meV per spin below this order. In that state the Mn–Mn pairs at 10.14 Å that are parallel in this order have a mean cosine of −1.00.", "In a classical Monte Carlo (UppASD) the cooled state orders at 0.31 K, against 0.43 K in mean field. That state isn't the collinear order that was calculated. The order's stiffness depends on distant couplings, which stand in for all longer ones, so the Monte Carlo's figure is rough. The Curie–Weiss temperature is −0.43 K for these classical spins.", "The remaining notes are on the crystal's structure and ground state.", "The magnetic order is undecided, since the lowest states are too close to rank with confidence. The spins lie 9.4 Å or more apart and hardly couple, so they would be paramagnetic at all but the lowest temperatures."]}, "run_times": {"this_property": ["r²SCAN+U single point, 6 runs (54 atoms, spin-polarised): from 13 s (16 k-points) to 37 s (12 k-points) on 16 vCPUs, summing to 2.8 min.", "UppASD, classical Heisenberg Monte Carlo temperature scan with the model's ground state (1 spin and 3 couplings per cell, supercells of some thousands of spins): 23 s on 16 vCPUs (Intel Xeon).", "Together these used 51 vCPU-minutes."]}}